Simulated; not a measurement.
{"series": "on α-cristobalite SiO₂(101) with 4.9 single silanols per nm²: first ZnMe₂ binds at O–H and loses Me as CH₄; then H₂O replaces the grafted group's Me with OH, releasing CH₄; and in this step M(NMe₂)₄ binds at the grafted group's O–H and loses NMe₂ as HNMe₂", "what_changes": "the central atom M", "about": "These values are gathered from the members' own records, and the series may have further members that aren't given here. A pair of members is compared in the methods that have both. The methods disagree on it if two put it in opposite orders, each by more than any stated margin, and it's otherwise too close to tell if one is within that margin. Signs are counted likewise. A percentage is null where the mean size is within the margin. Agreement between methods doesn't show that they're right.", "quantities": [{"quantity": "the barrier from the lowest earlier minimum on the surface to the saddle, in eV", "methods_and_checks": [{"for": ["Sn"], "about": "Plane-wave PAW DFT on slabs in VASP 6.6.1, with no zero-point terms. A learned potential proposed the structures, r²SCAN+rVV10 converged them, and any other method is a single point on those. This sort of step missed our check against measurements. Against 4 measured apparent activation energies, of silanes with silica's OH and of water with Al–CH₃, with zero-point terms added, r²SCAN+rVV10 was off by 0.27 eV on average (31% of their mean size), and too low in 2. On the same structures the error was 0.26 eV (30%) in HSE06-D3(BJ), 0.28 eV (33%) in rev-vdW-DF2, 0.48 eV (56%) in RPBE. Of 5 differences over 0.3 eV between those cases, r²SCAN+rVV10 had the right sign in 3, and was off by 0.45 eV (55%) on average. One reference was measured in supercritical CO₂, and one is our slope through two measured rates. No barrier of a metal precursor, or on a nitride, was checked. As a rough test of energies, one molecule's ligand exchanges in r²SCAN+rVV10 released this share of a whole cycle's measured heat, which includes the film's condensation: 72% for Al₂O₃. These checks, and any counts of repeated searches, are from calculations in our DFT code, another code. On our DFT code's structures for 81 cases, VASP's barriers and energies differed from that code's by a mean 0.016 eV in r²SCAN+rVV10 (1.4% of their mean size), by 0.009 eV or less in HSE06-D3(BJ) and RPBE (under 1%), and by 0.031 eV in rev-vdW-DF2 (3%). In the 38 quickest of 64 cases that were repeated whole, r²SCAN+rVV10's values differed by a median 0.013 eV (1%). But three of those searches ended with another path or site, and had values up to fourfold, or 1.5 eV, apart. RPBE has no dispersion term, so can put a state that dispersion binds, as it does a large adsorbed molecule, far too high. The methods' agreement is therefore also counted without it."}, {"for": ["Zr"], "about": "Plane-wave PAW DFT on slabs in VASP 6.6.1, with no zero-point terms. A learned potential proposed the structures, r²SCAN+rVV10 converged them, and any other method is a single point on those. This sort of step missed our check against measurements. Against 4 measured apparent activation energies, of silanes with silica's OH and of water with Al–CH₃, with zero-point terms added, r²SCAN+rVV10 was off by 0.27 eV on average (31% of their mean size), and too low in 2. On the same structures the error was 0.26 eV (30%) in HSE06-D3(BJ), 0.28 eV (33%) in rev-vdW-DF2, 0.48 eV (56%) in RPBE. Of 5 differences over 0.3 eV between those cases, r²SCAN+rVV10 had the right sign in 3, and was off by 0.45 eV (55%) on average. One reference was measured in supercritical CO₂, and one is our slope through two measured rates. No barrier of a metal precursor, or on a nitride, was checked. As a rough test of energies, one molecule's ligand exchanges in r²SCAN+rVV10 released this share of a whole cycle's measured heat, which includes the film's condensation: 72% for Al₂O₃. These checks, and any counts of repeated searches, are from calculations in our DFT code, another code. On our DFT code's structures for 81 cases, VASP's barriers and energies differed from that code's by a mean 0.016 eV in r²SCAN+rVV10 (1.4% of their mean size), by 0.009 eV or less in HSE06-D3(BJ) and RPBE (under 1%), and by 0.031 eV in rev-vdW-DF2 (3%). In the 38 quickest of 64 cases that were repeated whole, r²SCAN+rVV10's values differed by a median 0.013 eV (1%). But three of those searches ended with another path or site, and had values up to fourfold, or 1.5 eV, apart. RPBE has no dispersion term, so can put a state that dispersion binds, as it does a large adsorbed molecule, far too high. The methods' agreement is therefore also counted without it. A value “on a cluster” is a hybrid's on the slab, corrected to the named method on a cluster that is cut from it, and so isn't independent of that hybrid's."}], "members": [{"member": "Sn", "note": "Its own record lists a doubt. It counts from the gas bound at another site. Its largest rise ends at a product far above its lowest. It counts from a metastable hydroxide, unlike some other steps on grafted hydroxides, so a difference from those can be that of their forms. In such a lowest product the bridging O usually keeps an H, and the graft can gain a further bond to the surface, which the value includes.", "r²SCAN+rVV10": 0.38, "HSE06-D3(BJ)": 0.44, "rev-vdW-DF2": 0.37, "RPBE": 0.14}, {"member": "Zr", "note": "Its own record lists a doubt. Its largest rise ends at a product far above its lowest. It counts from a metastable hydroxide, unlike some other steps on grafted hydroxides, so a difference from those can be that of their forms. In such a lowest product the bridging O usually keeps an H, and the graft can gain a further bond to the surface, which the value includes.", "r²SCAN+rVV10": 0.31, "HSE06-D3(BJ)": 0.27, "rev-vdW-DF2": 0.23, "RPBE": 0.0, "ωB97M-V on a cluster": 0.42}], "agreement": {"margin": 0.03, "all methods but RPBE and ωB97M-V on a cluster": {"on_each_member's_sign": {"agree": 2, "disagree": 0}, "on_each_pair's_order": {"agree": 1, "disagree": 0}}, "all methods": {"on_each_member's_sign": {"agree": 1, "disagree": 0, "too_close_to_tell": 1}, "on_each_pair's_order": {"agree": 1, "disagree": 0}}, "HSE06-D3(BJ) against r²SCAN+rVV10": {"on_each_member's_sign": {"agree": 2, "disagree": 0}, "on_each_pair's_order": {"agree": 1, "disagree": 0}, "mean_difference": 0.01, "mean_absolute_difference_as_percent_of_the_mean_size": 14.5, "mean_absolute_difference_in_changes_between_members_as_percent_of_their_mean_size": 142.9}, "rev-vdW-DF2 against r²SCAN+rVV10": {"on_each_member's_sign": {"agree": 2, "disagree": 0}, "on_each_pair's_order": {"agree": 1, "disagree": 0}, "mean_difference": -0.045, "mean_absolute_difference_as_percent_of_the_mean_size": 13.0, "mean_absolute_difference_in_changes_between_members_as_percent_of_their_mean_size": 100.0}, "RPBE against r²SCAN+rVV10": {"on_each_member's_sign": {"agree": 1, "disagree": 0, "too_close_to_tell": 1}, "on_each_pair's_order": {"agree": 1, "disagree": 0}, "mean_difference": -0.275, "mean_absolute_difference_as_percent_of_the_mean_size": 79.7, "mean_absolute_difference_in_changes_between_members_as_percent_of_their_mean_size": 100.0}}}, {"quantity": "the largest rise on the whole way from the reactants to the products, any desorption included, in eV", "methods_and_checks": [{"for": ["Sn"], "about": "Plane-wave PAW DFT on slabs in VASP 6.6.1, with no zero-point terms. A learned potential proposed the structures, r²SCAN+rVV10 converged them, and any other method is a single point on those. This sort of step missed our check against measurements. Against 4 measured apparent activation energies, of silanes with silica's OH and of water with Al–CH₃, with zero-point terms added, r²SCAN+rVV10 was off by 0.27 eV on average (31% of their mean size), and too low in 2. On the same structures the error was 0.26 eV (30%) in HSE06-D3(BJ), 0.28 eV (33%) in rev-vdW-DF2, 0.48 eV (56%) in RPBE. Of 5 differences over 0.3 eV between those cases, r²SCAN+rVV10 had the right sign in 3, and was off by 0.45 eV (55%) on average. One reference was measured in supercritical CO₂, and one is our slope through two measured rates. No barrier of a metal precursor, or on a nitride, was checked. As a rough test of energies, one molecule's ligand exchanges in r²SCAN+rVV10 released this share of a whole cycle's measured heat, which includes the film's condensation: 72% for Al₂O₃. These checks, and any counts of repeated searches, are from calculations in our DFT code, another code. On our DFT code's structures for 81 cases, VASP's barriers and energies differed from that code's by a mean 0.016 eV in r²SCAN+rVV10 (1.4% of their mean size), by 0.009 eV or less in HSE06-D3(BJ) and RPBE (under 1%), and by 0.031 eV in rev-vdW-DF2 (3%). In the 38 quickest of 64 cases that were repeated whole, r²SCAN+rVV10's values differed by a median 0.013 eV (1%). But three of those searches ended with another path or site, and had values up to fourfold, or 1.5 eV, apart. RPBE has no dispersion term, so can put a state that dispersion binds, as it does a large adsorbed molecule, far too high. The methods' agreement is therefore also counted without it."}, {"for": ["Zr"], "about": "Plane-wave PAW DFT on slabs in VASP 6.6.1, with no zero-point terms. A learned potential proposed the structures, r²SCAN+rVV10 converged them, and any other method is a single point on those. This sort of step missed our check against measurements. Against 4 measured apparent activation energies, of silanes with silica's OH and of water with Al–CH₃, with zero-point terms added, r²SCAN+rVV10 was off by 0.27 eV on average (31% of their mean size), and too low in 2. On the same structures the error was 0.26 eV (30%) in HSE06-D3(BJ), 0.28 eV (33%) in rev-vdW-DF2, 0.48 eV (56%) in RPBE. Of 5 differences over 0.3 eV between those cases, r²SCAN+rVV10 had the right sign in 3, and was off by 0.45 eV (55%) on average. One reference was measured in supercritical CO₂, and one is our slope through two measured rates. No barrier of a metal precursor, or on a nitride, was checked. As a rough test of energies, one molecule's ligand exchanges in r²SCAN+rVV10 released this share of a whole cycle's measured heat, which includes the film's condensation: 72% for Al₂O₃. These checks, and any counts of repeated searches, are from calculations in our DFT code, another code. On our DFT code's structures for 81 cases, VASP's barriers and energies differed from that code's by a mean 0.016 eV in r²SCAN+rVV10 (1.4% of their mean size), by 0.009 eV or less in HSE06-D3(BJ) and RPBE (under 1%), and by 0.031 eV in rev-vdW-DF2 (3%). In the 38 quickest of 64 cases that were repeated whole, r²SCAN+rVV10's values differed by a median 0.013 eV (1%). But three of those searches ended with another path or site, and had values up to fourfold, or 1.5 eV, apart. RPBE has no dispersion term, so can put a state that dispersion binds, as it does a large adsorbed molecule, far too high. The methods' agreement is therefore also counted without it. A value “on a cluster” is a hybrid's on the slab, corrected to the named method on a cluster that is cut from it, and so isn't independent of that hybrid's."}], "members": [{"member": "Sn", "note": "Its own record lists a doubt. Its largest rise ends at a product far above its lowest. It counts from a metastable hydroxide, unlike some other steps on grafted hydroxides, so a difference from those can be that of their forms. In such a lowest product the bridging O usually keeps an H, and the graft can gain a further bond to the surface, which the value includes.", "r²SCAN+rVV10": 0.86, "HSE06-D3(BJ)": 0.75, "rev-vdW-DF2": 0.77, "RPBE": 0.14}, {"member": "Zr", "note": "Its own record lists a doubt. Its largest rise ends at a product far above its lowest. It counts from a metastable hydroxide, unlike some other steps on grafted hydroxides, so a difference from those can be that of their forms. In such a lowest product the bridging O usually keeps an H, and the graft can gain a further bond to the surface, which the value includes.", "r²SCAN+rVV10": 1.32, "HSE06-D3(BJ)": 1.24, "rev-vdW-DF2": 1.21, "RPBE": 0.26, "ωB97M-V on a cluster": 1.36}], "agreement": {"margin": 0.03, "all methods but RPBE and ωB97M-V on a cluster": {"on_each_member's_sign": {"agree": 2, "disagree": 0}, "on_each_pair's_order": {"agree": 1, "disagree": 0}}, "all methods": {"on_each_member's_sign": {"agree": 2, "disagree": 0}, "on_each_pair's_order": {"agree": 1, "disagree": 0}}, "HSE06-D3(BJ) against r²SCAN+rVV10": {"on_each_member's_sign": {"agree": 2, "disagree": 0}, "on_each_pair's_order": {"agree": 1, "disagree": 0}, "mean_difference": -0.095, "mean_absolute_difference_as_percent_of_the_mean_size": 8.7, "mean_absolute_difference_in_changes_between_members_as_percent_of_their_mean_size": 6.5}, "rev-vdW-DF2 against r²SCAN+rVV10": {"on_each_member's_sign": {"agree": 2, "disagree": 0}, "on_each_pair's_order": {"agree": 1, "disagree": 0}, "mean_difference": -0.1, "mean_absolute_difference_as_percent_of_the_mean_size": 9.2, "mean_absolute_difference_in_changes_between_members_as_percent_of_their_mean_size": 4.3}, "RPBE against r²SCAN+rVV10": {"on_each_member's_sign": {"agree": 2, "disagree": 0}, "on_each_pair's_order": {"agree": 1, "disagree": 0}, "mean_difference": -0.89, "mean_absolute_difference_as_percent_of_the_mean_size": 81.7, "mean_absolute_difference_in_changes_between_members_as_percent_of_their_mean_size": 73.9}}}, {"quantity": "the saddle's energy from the gas, in eV", "methods_and_checks": [{"for": ["Sn"], "about": "Plane-wave PAW DFT on slabs in VASP 6.6.1, with no zero-point terms. A learned potential proposed the structures, r²SCAN+rVV10 converged them, and any other method is a single point on those. This sort of step missed our check against measurements. Against 4 measured apparent activation energies, of silanes with silica's OH and of water with Al–CH₃, with zero-point terms added, r²SCAN+rVV10 was off by 0.27 eV on average (31% of their mean size), and too low in 2. On the same structures the error was 0.26 eV (30%) in HSE06-D3(BJ), 0.28 eV (33%) in rev-vdW-DF2, 0.48 eV (56%) in RPBE. Of 5 differences over 0.3 eV between those cases, r²SCAN+rVV10 had the right sign in 3, and was off by 0.45 eV (55%) on average. One reference was measured in supercritical CO₂, and one is our slope through two measured rates. No barrier of a metal precursor, or on a nitride, was checked. As a rough test of energies, one molecule's ligand exchanges in r²SCAN+rVV10 released this share of a whole cycle's measured heat, which includes the film's condensation: 72% for Al₂O₃. These checks, and any counts of repeated searches, are from calculations in our DFT code, another code. On our DFT code's structures for 81 cases, VASP's barriers and energies differed from that code's by a mean 0.016 eV in r²SCAN+rVV10 (1.4% of their mean size), by 0.009 eV or less in HSE06-D3(BJ) and RPBE (under 1%), and by 0.031 eV in rev-vdW-DF2 (3%). In the 38 quickest of 64 cases that were repeated whole, r²SCAN+rVV10's values differed by a median 0.013 eV (1%). But three of those searches ended with another path or site, and had values up to fourfold, or 1.5 eV, apart. RPBE has no dispersion term, so can put a state that dispersion binds, as it does a large adsorbed molecule, far too high. The methods' agreement is therefore also counted without it."}, {"for": ["Zr"], "about": "Plane-wave PAW DFT on slabs in VASP 6.6.1, with no zero-point terms. A learned potential proposed the structures, r²SCAN+rVV10 converged them, and any other method is a single point on those. This sort of step missed our check against measurements. Against 4 measured apparent activation energies, of silanes with silica's OH and of water with Al–CH₃, with zero-point terms added, r²SCAN+rVV10 was off by 0.27 eV on average (31% of their mean size), and too low in 2. On the same structures the error was 0.26 eV (30%) in HSE06-D3(BJ), 0.28 eV (33%) in rev-vdW-DF2, 0.48 eV (56%) in RPBE. Of 5 differences over 0.3 eV between those cases, r²SCAN+rVV10 had the right sign in 3, and was off by 0.45 eV (55%) on average. One reference was measured in supercritical CO₂, and one is our slope through two measured rates. No barrier of a metal precursor, or on a nitride, was checked. As a rough test of energies, one molecule's ligand exchanges in r²SCAN+rVV10 released this share of a whole cycle's measured heat, which includes the film's condensation: 72% for Al₂O₃. These checks, and any counts of repeated searches, are from calculations in our DFT code, another code. On our DFT code's structures for 81 cases, VASP's barriers and energies differed from that code's by a mean 0.016 eV in r²SCAN+rVV10 (1.4% of their mean size), by 0.009 eV or less in HSE06-D3(BJ) and RPBE (under 1%), and by 0.031 eV in rev-vdW-DF2 (3%). In the 38 quickest of 64 cases that were repeated whole, r²SCAN+rVV10's values differed by a median 0.013 eV (1%). But three of those searches ended with another path or site, and had values up to fourfold, or 1.5 eV, apart. RPBE has no dispersion term, so can put a state that dispersion binds, as it does a large adsorbed molecule, far too high. The methods' agreement is therefore also counted without it. A value “on a cluster” is a hybrid's on the slab, corrected to the named method on a cluster that is cut from it, and so isn't independent of that hybrid's."}], "members": [{"member": "Sn", "note": "Its own record lists a doubt. Its largest rise ends at a product far above its lowest. It counts from a metastable hydroxide, unlike some other steps on grafted hydroxides, so a difference from those can be that of their forms. In such a lowest product the bridging O usually keeps an H, and the graft can gain a further bond to the surface, which the value includes.", "r²SCAN+rVV10": -1.53, "HSE06-D3(BJ)": -1.38, "rev-vdW-DF2": -1.35, "RPBE": -0.06}, {"member": "Zr", "note": "Its own record lists a doubt. Its largest rise ends at a product far above its lowest. It counts from a metastable hydroxide, unlike some other steps on grafted hydroxides, so a difference from those can be that of their forms. In such a lowest product the bridging O usually keeps an H, and the graft can gain a further bond to the surface, which the value includes.", "r²SCAN+rVV10": -1.68, "HSE06-D3(BJ)": -1.62, "rev-vdW-DF2": -1.46, "RPBE": 0.0, "ωB97M-V on a cluster": -1.67}], "agreement": {"margin": 0.03, "all methods but RPBE and ωB97M-V on a cluster": {"on_each_member's_sign": {"agree": 2, "disagree": 0}, "on_each_pair's_order": {"agree": 1, "disagree": 0}}, "all methods": {"on_each_member's_sign": {"agree": 1, "disagree": 0, "too_close_to_tell": 1}, "on_each_pair's_order": {"agree": 0, "disagree": 1}}, "HSE06-D3(BJ) against r²SCAN+rVV10": {"on_each_member's_sign": {"agree": 2, "disagree": 0}, "on_each_pair's_order": {"agree": 1, "disagree": 0}, "mean_difference": 0.105, "mean_absolute_difference_as_percent_of_the_mean_size": 6.5, "mean_absolute_difference_in_changes_between_members_as_percent_of_their_mean_size": 60.0}, "rev-vdW-DF2 against r²SCAN+rVV10": {"on_each_member's_sign": {"agree": 2, "disagree": 0}, "on_each_pair's_order": {"agree": 1, "disagree": 0}, "mean_difference": 0.2, "mean_absolute_difference_as_percent_of_the_mean_size": 12.5, "mean_absolute_difference_in_changes_between_members_as_percent_of_their_mean_size": 26.7}, "RPBE against r²SCAN+rVV10": {"on_each_member's_sign": {"agree": 1, "disagree": 0, "too_close_to_tell": 1}, "on_each_pair's_order": {"agree": 0, "disagree": 1}, "mean_difference": 1.57, "mean_absolute_difference_as_percent_of_the_mean_size": 98.1, "mean_absolute_difference_in_changes_between_members_as_percent_of_their_mean_size": 140.0}}}, {"quantity": "the adsorption energy, in eV", "methods_and_checks": [{"for": ["Sn"], "about": "Plane-wave PAW DFT on slabs in VASP 6.6.1, with no zero-point terms. A learned potential proposed the structures, r²SCAN+rVV10 converged them, and any other method is a single point on those. This sort of step missed our check against measurements. Against 4 measured apparent activation energies, of silanes with silica's OH and of water with Al–CH₃, with zero-point terms added, r²SCAN+rVV10 was off by 0.27 eV on average (31% of their mean size), and too low in 2. On the same structures the error was 0.26 eV (30%) in HSE06-D3(BJ), 0.28 eV (33%) in rev-vdW-DF2, 0.48 eV (56%) in RPBE. Of 5 differences over 0.3 eV between those cases, r²SCAN+rVV10 had the right sign in 3, and was off by 0.45 eV (55%) on average. One reference was measured in supercritical CO₂, and one is our slope through two measured rates. No barrier of a metal precursor, or on a nitride, was checked. As a rough test of energies, one molecule's ligand exchanges in r²SCAN+rVV10 released this share of a whole cycle's measured heat, which includes the film's condensation: 72% for Al₂O₃. These checks, and any counts of repeated searches, are from calculations in our DFT code, another code. On our DFT code's structures for 81 cases, VASP's barriers and energies differed from that code's by a mean 0.016 eV in r²SCAN+rVV10 (1.4% of their mean size), by 0.009 eV or less in HSE06-D3(BJ) and RPBE (under 1%), and by 0.031 eV in rev-vdW-DF2 (3%). In the 38 quickest of 64 cases that were repeated whole, r²SCAN+rVV10's values differed by a median 0.013 eV (1%). But three of those searches ended with another path or site, and had values up to fourfold, or 1.5 eV, apart. RPBE has no dispersion term, so can put a state that dispersion binds, as it does a large adsorbed molecule, far too high. The methods' agreement is therefore also counted without it."}, {"for": ["Zr"], "about": "Plane-wave PAW DFT on slabs in VASP 6.6.1, with no zero-point terms. A learned potential proposed the structures, r²SCAN+rVV10 converged them, and any other method is a single point on those. This sort of step missed our check against measurements. Against 4 measured apparent activation energies, of silanes with silica's OH and of water with Al–CH₃, with zero-point terms added, r²SCAN+rVV10 was off by 0.27 eV on average (31% of their mean size), and too low in 2. On the same structures the error was 0.26 eV (30%) in HSE06-D3(BJ), 0.28 eV (33%) in rev-vdW-DF2, 0.48 eV (56%) in RPBE. Of 5 differences over 0.3 eV between those cases, r²SCAN+rVV10 had the right sign in 3, and was off by 0.45 eV (55%) on average. One reference was measured in supercritical CO₂, and one is our slope through two measured rates. No barrier of a metal precursor, or on a nitride, was checked. As a rough test of energies, one molecule's ligand exchanges in r²SCAN+rVV10 released this share of a whole cycle's measured heat, which includes the film's condensation: 72% for Al₂O₃. These checks, and any counts of repeated searches, are from calculations in our DFT code, another code. On our DFT code's structures for 81 cases, VASP's barriers and energies differed from that code's by a mean 0.016 eV in r²SCAN+rVV10 (1.4% of their mean size), by 0.009 eV or less in HSE06-D3(BJ) and RPBE (under 1%), and by 0.031 eV in rev-vdW-DF2 (3%). In the 38 quickest of 64 cases that were repeated whole, r²SCAN+rVV10's values differed by a median 0.013 eV (1%). But three of those searches ended with another path or site, and had values up to fourfold, or 1.5 eV, apart. RPBE has no dispersion term, so can put a state that dispersion binds, as it does a large adsorbed molecule, far too high. The methods' agreement is therefore also counted without it. A value “on a cluster” is a hybrid's on the slab, corrected to the named method on a cluster that is cut from it, and so isn't independent of that hybrid's."}], "members": [{"member": "Sn", "note": "Its own record lists a doubt. Its largest rise ends at a product far above its lowest. It counts from a metastable hydroxide, unlike some other steps on grafted hydroxides, so a difference from those can be that of their forms. In such a lowest product the bridging O usually keeps an H, and the graft can gain a further bond to the surface, which the value includes.", "r²SCAN+rVV10": -1.91, "HSE06-D3(BJ)": -1.82, "rev-vdW-DF2": -1.72, "RPBE": -0.2}, {"member": "Zr", "note": "Its own record lists a doubt. Its largest rise ends at a product far above its lowest. It counts from a metastable hydroxide, unlike some other steps on grafted hydroxides, so a difference from those can be that of their forms. In such a lowest product the bridging O usually keeps an H, and the graft can gain a further bond to the surface, which the value includes.", "r²SCAN+rVV10": -1.99, "HSE06-D3(BJ)": -1.89, "rev-vdW-DF2": -1.69, "RPBE": 0.0, "ωB97M-V on a cluster": -2.09}], "agreement": {"margin": 0.03, "all methods but RPBE and ωB97M-V on a cluster": {"on_each_member's_sign": {"agree": 2, "disagree": 0}, "on_each_pair's_order": {"agree": 0, "disagree": 0, "too_close_to_tell": 1}}, "all methods": {"on_each_member's_sign": {"agree": 1, "disagree": 0, "too_close_to_tell": 1}, "on_each_pair's_order": {"agree": 0, "disagree": 1}}, "HSE06-D3(BJ) against r²SCAN+rVV10": {"on_each_member's_sign": {"agree": 2, "disagree": 0}, "on_each_pair's_order": {"agree": 1, "disagree": 0}, "mean_difference": 0.095, "mean_absolute_difference_as_percent_of_the_mean_size": 4.9, "mean_absolute_difference_in_changes_between_members_as_percent_of_their_mean_size": 12.5}, "rev-vdW-DF2 against r²SCAN+rVV10": {"on_each_member's_sign": {"agree": 2, "disagree": 0}, "on_each_pair's_order": {"agree": 0, "disagree": 0, "too_close_to_tell": 1}, "mean_difference": 0.245, "mean_absolute_difference_as_percent_of_the_mean_size": 12.6, "mean_absolute_difference_in_changes_between_members_as_percent_of_their_mean_size": 137.5}, "RPBE against r²SCAN+rVV10": {"on_each_member's_sign": {"agree": 1, "disagree": 0, "too_close_to_tell": 1}, "on_each_pair's_order": {"agree": 0, "disagree": 1}, "mean_difference": 1.85, "mean_absolute_difference_as_percent_of_the_mean_size": 94.9, "mean_absolute_difference_in_changes_between_members_as_percent_of_their_mean_size": 350.0}}}, {"quantity": "the reaction energy, in eV", "methods_and_checks": [{"for": ["Sn"], "about": "Plane-wave PAW DFT on slabs in VASP 6.6.1, with no zero-point terms. A learned potential proposed the structures, r²SCAN+rVV10 converged them, and any other method is a single point on those. This sort of step missed our check against measurements. Against 4 measured apparent activation energies, of silanes with silica's OH and of water with Al–CH₃, with zero-point terms added, r²SCAN+rVV10 was off by 0.27 eV on average (31% of their mean size), and too low in 2. On the same structures the error was 0.26 eV (30%) in HSE06-D3(BJ), 0.28 eV (33%) in rev-vdW-DF2, 0.48 eV (56%) in RPBE. Of 5 differences over 0.3 eV between those cases, r²SCAN+rVV10 had the right sign in 3, and was off by 0.45 eV (55%) on average. One reference was measured in supercritical CO₂, and one is our slope through two measured rates. No barrier of a metal precursor, or on a nitride, was checked. As a rough test of energies, one molecule's ligand exchanges in r²SCAN+rVV10 released this share of a whole cycle's measured heat, which includes the film's condensation: 72% for Al₂O₃. These checks, and any counts of repeated searches, are from calculations in our DFT code, another code. On our DFT code's structures for 81 cases, VASP's barriers and energies differed from that code's by a mean 0.016 eV in r²SCAN+rVV10 (1.4% of their mean size), by 0.009 eV or less in HSE06-D3(BJ) and RPBE (under 1%), and by 0.031 eV in rev-vdW-DF2 (3%). In the 38 quickest of 64 cases that were repeated whole, r²SCAN+rVV10's values differed by a median 0.013 eV (1%). But three of those searches ended with another path or site, and had values up to fourfold, or 1.5 eV, apart. RPBE has no dispersion term, so can put a state that dispersion binds, as it does a large adsorbed molecule, far too high. The methods' agreement is therefore also counted without it."}, {"for": ["Zr"], "about": "Plane-wave PAW DFT on slabs in VASP 6.6.1, with no zero-point terms. A learned potential proposed the structures, r²SCAN+rVV10 converged them, and any other method is a single point on those. This sort of step missed our check against measurements. Against 4 measured apparent activation energies, of silanes with silica's OH and of water with Al–CH₃, with zero-point terms added, r²SCAN+rVV10 was off by 0.27 eV on average (31% of their mean size), and too low in 2. On the same structures the error was 0.26 eV (30%) in HSE06-D3(BJ), 0.28 eV (33%) in rev-vdW-DF2, 0.48 eV (56%) in RPBE. Of 5 differences over 0.3 eV between those cases, r²SCAN+rVV10 had the right sign in 3, and was off by 0.45 eV (55%) on average. One reference was measured in supercritical CO₂, and one is our slope through two measured rates. No barrier of a metal precursor, or on a nitride, was checked. As a rough test of energies, one molecule's ligand exchanges in r²SCAN+rVV10 released this share of a whole cycle's measured heat, which includes the film's condensation: 72% for Al₂O₃. These checks, and any counts of repeated searches, are from calculations in our DFT code, another code. On our DFT code's structures for 81 cases, VASP's barriers and energies differed from that code's by a mean 0.016 eV in r²SCAN+rVV10 (1.4% of their mean size), by 0.009 eV or less in HSE06-D3(BJ) and RPBE (under 1%), and by 0.031 eV in rev-vdW-DF2 (3%). In the 38 quickest of 64 cases that were repeated whole, r²SCAN+rVV10's values differed by a median 0.013 eV (1%). But three of those searches ended with another path or site, and had values up to fourfold, or 1.5 eV, apart. RPBE has no dispersion term, so can put a state that dispersion binds, as it does a large adsorbed molecule, far too high. The methods' agreement is therefore also counted without it. A value “on a cluster” is a hybrid's on the slab, corrected to the named method on a cluster that is cut from it, and so isn't independent of that hybrid's."}], "members": [{"member": "Sn", "note": "Its own record lists a doubt. Its largest rise ends at a product far above its lowest. It counts from a metastable hydroxide, unlike some other steps on grafted hydroxides, so a difference from those can be that of their forms. In such a lowest product the bridging O usually keeps an H, and the graft can gain a further bond to the surface, which the value includes.", "r²SCAN+rVV10": -1.89, "HSE06-D3(BJ)": -1.77, "rev-vdW-DF2": -1.67, "RPBE": -0.72}, {"member": "Zr", "note": "Its own record lists a doubt. In RPBE another of its products lies lower. Its largest rise ends at a product far above its lowest. It counts from a metastable hydroxide, unlike some other steps on grafted hydroxides, so a difference from those can be that of their forms. In such a lowest product the bridging O usually keeps an H, and the graft can gain a further bond to the surface, which the value includes.", "r²SCAN+rVV10": -2.4, "HSE06-D3(BJ)": -2.27, "rev-vdW-DF2": -2.08, "RPBE": -0.62}], "agreement": {"margin": 0.03, "all methods but RPBE": {"on_each_member's_sign": {"agree": 2, "disagree": 0}, "on_each_pair's_order": {"agree": 1, "disagree": 0}}, "all methods": {"on_each_member's_sign": {"agree": 2, "disagree": 0}, "on_each_pair's_order": {"agree": 0, "disagree": 1}}, "HSE06-D3(BJ) against r²SCAN+rVV10": {"on_each_member's_sign": {"agree": 2, "disagree": 0}, "on_each_pair's_order": {"agree": 1, "disagree": 0}, "mean_difference": 0.125, "mean_absolute_difference_as_percent_of_the_mean_size": 5.8, "mean_absolute_difference_in_changes_between_members_as_percent_of_their_mean_size": 2.0}, "rev-vdW-DF2 against r²SCAN+rVV10": {"on_each_member's_sign": {"agree": 2, "disagree": 0}, "on_each_pair's_order": {"agree": 1, "disagree": 0}, "mean_difference": 0.27, "mean_absolute_difference_as_percent_of_the_mean_size": 12.6, "mean_absolute_difference_in_changes_between_members_as_percent_of_their_mean_size": 19.6}, "RPBE against r²SCAN+rVV10": {"on_each_member's_sign": {"agree": 2, "disagree": 0}, "on_each_pair's_order": {"agree": 0, "disagree": 1}, "mean_difference": 1.47, "mean_absolute_difference_as_percent_of_the_mean_size": 68.8, "mean_absolute_difference_in_changes_between_members_as_percent_of_their_mean_size": 119.6}}}]}